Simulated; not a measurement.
{"formula": "Ca2La2CuTi3O12", "space_group": "P4/mmm", "property": "band gap", "method": {"name": "HSE06, without phonons or spin–orbit coupling", "program": "dft", "known_error": "In our tests on nine magnetic oxides of copper, HSE06's gap was always wider than the measured one, by 1.4 eV on average."}, "notes": ["Whether the gap is direct is judged in the zone of the magnetic cell, which is twice as large as the crystal's primitive cell and folds its bands.", "The remaining notes are on the crystal's structure and ground state.", "r²SCAN can choose the wrong magnetic order, or give one to a crystal that really has none."], "values": {"band_gap_eV": 1.93, "gap_type": "indirect", "least_direct_gap_eV": 2.94, "sizes_of_the_largest_moments_within_atomic_spheres_μB": {"Cu": 0.68}}, "structure": {"cell": {"a": 3.82, "c": 16.888}, "sites": [["Ca", "2g", 0, 0, 0.091], ["La", "2g", 0, 0, 0.3716], ["Cu", "1c", 0.5, 0.5, 0], ["Ti", "1d", 0.5, 0.5, 0.5], ["Ti", "2h", 0.5, 0.5, 0.2474], ["O", "2e", 0, 0.5, 0.5], ["O", "2f", 0, 0.5, 0], ["O", "2h", 0.5, 0.5, 0.1434], ["O", "2h", 0.5, 0.5, 0.3854], ["O", "4i", 0, 0.5, 0.2725]], "relaxed_in": "r²SCAN", "starting_structure": "a calculated one from the Open Quantum Materials Database"}, "ground_state": {"method": "r²SCAN", "program": "dft", "energy_above_hull_meV_per_atom": 62, "band_gap_eV": 0.51, "magnetic_order": "antiferromagnetic"}, "run_times": {"this_property": ["HSE06 single point with band energies (40 atoms, 16 k-points, bands at 3 k-points, spin-polarised): 1.9 min on 32 vCPUs (Intel Xeon)."]}}